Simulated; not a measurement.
{"formula": "Rb2KEuCl6", "space_group": "R-3m", "property": "a calculation that gave no result", "of": {"calculation": "a Mössbauer calculation", "settings": {"element": "Eu"}}, "method": {"name": "a Mössbauer calculation, for the crystal as relaxed in r²SCAN+rVV10", "program": "dft"}, "notes": ["The remaining notes are on the crystal's structure and ground state.", "r²SCAN puts Eu's filled 4f levels too high, which narrows the gap of a compound of divalent Eu or closes it, and its volume can be 5% too small. It also binds trivalent Eu too weakly, by about 0.6 eV for each Eu atom beyond its usual error, in our test against measurement.", "Beside the open 4f shell of trivalent Ce, Eu or Yb, the gap in r²SCAN+rVV10 usually opens at the 4f levels, and was 4 to 8 times too narrow in our tests on five oxides.", "r²SCAN+rVV10 can choose the wrong magnetic order, or give one to a crystal that really has none."], "caution": "The crystal's structure or ground state is in some doubt; see the notes after the results.", "structure": {"cell": {"a": 7.603, "c": 21.288}, "sites": [["Rb", "6c", 0, 0, 0.2188], ["K", "3a", 0, 0, 0], ["Eu", "3b", 0, 0, 0.5], ["Cl", "18h", 0.1649, 0.8351, 0.097]], "relaxed_in": "r²SCAN+rVV10", "starting_structure": "a calculated one from the Materials Project"}, "ground_state": {"method": "r²SCAN+rVV10", "program": "dft", "energy_above_hull_meV_per_atom": 74, "magnetic_order": "ferromagnetic", "kind_of_order_is_decided_in_this_method": false}, "notes_on_the_results": {"notes": ["The electrons settled in another state when they were calculated again.", "The remaining notes are on the crystal's structure and ground state.", "The crystal's relaxation moved far from the starting structure.", "The crystal's relaxation began in space group Fm-3m with 10 atoms in the primitive cell, and didn't keep that symmetry.", "Its Eu has a moment of about 6 μB, which marks it as trivalent, or nearly so. The real trivalent ion has no moment in its ground state, since its orbital moment, which is left out here, cancels its spin. r²SCAN+rVV10 also puts its one empty majority-spin 4f level at or just above the Fermi level, which closes any real gap or makes it far too narrow.", "The magnetic order is undecided, since the lowest states are too close to rank with confidence. The spins lie 7.6 Å or more apart and hardly couple, so they would be paramagnetic at all but the lowest temperatures."]}, "run_times": {"this_calculation": ["r²SCAN+rVV10 single point with electric field gradients, 2 runs (10 atoms, 5×5×5 k-mesh, spin-polarised): 26 s each on 16 vCPUs (Intel Xeon)."]}}